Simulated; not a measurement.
{"fragment": "Ru(cymene)(chd)", "formula": "RuC16H22", "abbreviations": {"cymene": "p-cymene, C10H14", "chd": "1,3-cyclohexadiene, C6H8"}, "face": "Ru(10-15)", "about": "Part of a network of reactions for the thermal atomic layer deposition of Ru on itself. The slab was cut from the crystal at rev-vdW-DF2's lattice (a = 2.711, c = 4.276 Å), and is 7.2 Å thick, with its lowest 50% of atoms held. It has narrow (0001) terraces, between steps of both close-packed sorts. In rev-vdW-DF2's tests of this slab with Cl, CO and an adatom, a finer k-mesh than the energies' moved an energy of adsorption by up to 0.01 eV (0.6%), a wider cell (where the site was the same) by 0.01 eV (0.6%), and more held layers by 0.13 eV (7.0%), where the percentages are of those energies' mean size.", "method": "Plane-wave PAW DFT. rev-vdW-DF2 made the structures and vibrations, from starts that learned potentials proposed, and r²SCAN+rVV10, optB88-vdW and RPBE are single points on those structures. optB88-vdW is close kin to rev-vdW-DF2, so their agreement shows little, and RPBE has no dispersion, so it binds large fragments too weakly. A star marks what is adsorbed. Each fragment is alone in its cell on a clean face, where a film that grows is crowded and rough. Energies are electronic, with no zero-point energy unless they say so. The slab is Ru100, with its lowest 50 atoms held, in a cell of 1.69 nm² by 27.5 Å, with a dipole correction. Its k-mesh is 2×2 shifted for structures and 2×2 shifted for energies, which are extrapolated from a Gaussian smearing of 0.2 eV. Each energy had a search for lower electronic states. rev-vdW-DF2's also tested for a magnet, and the other methods have spin only where it found one. Free molecules and solids were relaxed in rev-vdW-DF2 too, in cells and meshes of their own, and each method has one cutoff for them and the slab. Atoms count as bonded within 1.22 times the sum of their covalent radii plus 0.1 Å, and hollows of different stacking aren't told apart. Wavenumbers are with the slab held still, so by the reduced mass the stretch of a bond to one of its atoms is too low, by up to about half where that atom is much the lighter.", "search": "The learned potential PET-MAD relaxed 112 starts, which were made by bringing the free molecule down onto the face, and as that could put its centre on the slab, 24 more that were docked. It then tried 96 changes to the lowest. Another learned potential relaxed 144 more starts. DFT relaxed 6 of the proposed structures. Its state came from none of those searches' starts, but from a second search or a saddle's descent.", "known_errors": ["Against 9 binding energies of H, O and small molecules on Ru, Rh and Ir, derived from measurements, the mean absolute error was 0.33 eV (29% of the mean size) in rev-vdW-DF2, 0.49 (43%) in r²SCAN+rVV10, 0.33 (29%) in optB88-vdW and 0.29 (25%) in RPBE. In rev-vdW-DF2, all of them were too strong. RPBE's error is mostly that of NH₃ and two alkanes, which it binds too weakly or not at all. In rev-vdW-DF2, 7 differences between them of over 0.2 eV (0.61 on average) were 25% off, and 100% had the right sign. So rev-vdW-DF2 missed our pass mark (0.2 eV and 25%, with differences under 50% off and 85% right in sign). Trends between faces are barely tested. No measured case had a halogen, a precursor or a large ligand, or was on Mo or a compound.", "In all 26 whole reactions that were checked against tabulated enthalpies (of metal halides, carbonyls and RuO₄), all four methods put the way from the gaseous precursor to the film too far uphill, by a mean 1.6 to 1.9 eV a molecule (47% to 57% of the mean size). Their spread doesn't show this error, and how it's shared among the steps is unknown.", "A random 75 early fragments were searched again, about three times as hard and from another seed. In rev-vdW-DF2 that found a state over 0.1 eV lower (3% of a mean formation energy) in 6 of them, by at most 0.8 eV. The larger ones among them had had about 50 to 65 starts on PET-MAD, where later ones have 112."], "first_starts_that_became_something_else_on_PET-MAD": {"RuH(cyclo[CCHCH2CH2CHCH])(cymene)*": 1, "Ru(cyclo[CCHCH2CH2CHCH])(cymene)* + H*": 1}, "adsorption_energy_eV": {"reaction": "Ru(cymene)(chd)(g) → Ru(cymene)(chd)*", "rev-vdW-DF2": -5.67, "r²SCAN+rVV10": -6.4, "optB88-vdW": -5.51, "RPBE": -2.05, "range": "4.35 eV, 89% of their mean size (0.89 eV without RPBE)", "signs": "agree"}, "formation_energy_eV": {"reaction": "Ru(solid) + 16 CH4(g) → Ru(cymene)(chd)* + 21 H2(g)", "rev-vdW-DF2": 10.21, "r²SCAN+rVV10": 11.47, "optB88-vdW": 10.32, "RPBE": 16.29, "range": "6.08 eV, 50% of their mean size (1.26 eV without RPBE)", "signs": "agree"}, "desorption": {"about": "Whole, by detailed balance with an ideal gas, assuming that every collision sticks with no barrier, on 15 sites a nm². It may react sooner. The adsorbate's atoms vibrate harmonically on a rigid slab, with imaginary modes and those under 50 cm⁻¹ raised to that, which understates the entropy of what is loosely bound.", "°C": [200, 300, 400], "rev-vdW-DF2_zero_point_change_on_adsorbing_eV": -0.18, "free_energy_of_adsorption_at_10_Pa_eV": {"rev-vdW-DF2": [-4.28, -3.97, -3.66], "r²SCAN+rVV10": [-5.02, -4.7, -4.39], "optB88-vdW": [-4.12, -3.81, -3.5], "RPBE": [-0.67, -0.35, -0.04]}, "log10_rate_constant_per_s": {"rev-vdW-DF2": [-42.0, -31.3, -23.8], "r²SCAN+rVV10": [-49.8, -37.7, -29.3], "optB88-vdW": [-40.3, -29.9, -22.6], "RPBE": [-3.5, 0.5, 3.3], "range": [46.3, 38.2, 32.6], "range_without_RPBE": [9.5, 7.8, 6.7]}}, "in_rev-vdW-DF2": {"bonded": "Ru to 5 Ru; C to 1 Ru (×8); C to 2 Ru", "bonds_to_the_slab_Å": {"Ru1–Ru(s)": [2.51, 2.56, 2.62, 2.62, 2.63], "C6–Ru(s)": [2.23], "C7–Ru(s)": [2.26], "C9–Ru(s)": [2.24], "C11–Ru(s)": [2.23], "C24–Ru(s)": [2.31], "C26–Ru(s)": [2.14], "C28–Ru(s)": [2.41, 2.43], "C30–Ru(s)": [2.12], "C38–Ru(s)": [2.23]}, "own_bonds_Å": {"C2–C6": 1.51, "C6–C7": 1.47, "C7–C9": 1.46, "C9–C11": 1.43, "C11–C12": 1.53, "C12–C14": 1.53, "C12–C18": 1.54, "Ru1–C22": 2.2, "C11–C22": 1.47, "C6–C24": 1.43, "C22–C24": 1.46, "C26–C28": 1.45, "C28–C30": 1.45, "C30–C32": 1.52, "C32–C35": 1.53, "Ru1–C38": 2.37, "C26–C38": 1.5, "C35–C38": 1.54}, "bader_charge_e": -0.77, "bader_charges_e": {"Ru1": 0.24, "C2": 0.02, "C6": -0.08, "C7": -0.12, "C9": -0.12, "C11": -0.1, "C12": 0.07, "C14": 0.01, "C18": 0.03, "C22": -0.13, "C24": -0.12, "C26": -0.12, "C28": -0.15, "C30": -0.14, "C32": 0.05, "C35": 0.03, "C38": -0.21}, "work_function_eV": {"clean": 4.87, "with_it": 3.89}, "d_band_centre_of_the_bonded_atoms_when_clean_eV": -1.44, "largest_move_of_a_slab_atom_Å": 0.19, "wavenumbers_cm-1": "57 62 72 77 91 106 118 134 147 155 166 170 194 197 204 216 243 263 280 282 292 310 336 346 357 413 418 427 462 500 504 516 535 551 560 628 659 712 743 750 759 762 797 809 821 851 853 864 868 901 904 925 930 937 948 973 991 1004 1028 1031 1053 1075 1077 1092 1105 1127 1136 1162 1172 1177 1225 1235 1260 1262 1272 1284 1293 1311 1317 1343 1343 1351 1357 1364 1374 1385 1393 1401 1419 1423 1427 1432 1434 1445 1451 2568 2634 2848 2854 2865 2883 2909 2914 2917 2932 2971 2973 2975 2977 2980 2989 2997 3001 3003 3015 3022 3045", "poses_and_their_eV_above_it_on_the_structures_mesh": [["Ru to 5 Ru; C to 1 Ru (×8); C to 2 Ru", 0.0], ["Ru to 5 Ru; C to 1 Ru (×7); C to 2 Ru", 0.16], ["Ru to 5 Ru; C to 1 Ru (×7); C to 3 Ru; H to 1 Ru", 0.25], ["Ru to 5 Ru; C to 1 Ru (×8); C to 2 Ru", 0.67], ["Ru to 3 Ru; C to 1 Ru (×2); H to 1 Ru", 2.89], ["C to 1 Ru (×4)", 3.32]], "structure_Å": "Ru1 0.00 0.00 0.60; C2 4.74 -0.22 2.28; H3 5.60 -0.04 1.62; H4 4.60 -1.31 2.37; H5 5.01 0.17 3.28; C6 3.49 0.48 1.80; C7 3.63 1.89 1.41; H8 4.61 2.35 1.62; C9 2.47 2.75 1.62; H10 2.66 3.83 1.71; C11 1.20 2.26 2.08; C12 0.24 3.28 2.68; H13 0.28 4.21 2.03; C14 -1.22 2.84 2.76; H15 -1.85 3.67 3.12; H16 -1.35 2.00 3.46; H17 -1.61 2.54 1.77; C18 0.74 3.74 4.06; H19 0.09 4.52 4.48; H20 0.74 2.88 4.76; H21 1.77 4.13 4.01; C22 1.04 0.83 2.36; H23 0.36 0.56 3.18; C24 2.21 -0.02 2.19; H25 2.19 -1.00 2.68; C26 -3.46 -0.87 1.87; H27 -3.92 -0.06 2.44; C28 -3.98 -2.21 2.03; H29 -5.03 -2.33 2.34; C30 -3.10 -3.36 2.13; H31 -3.60 -4.28 2.49; C32 -1.68 -3.18 2.64; H33 -1.63 -3.53 3.69; H34 -1.00 -3.84 2.07; C35 -1.19 -1.73 2.57; H36 -1.26 -1.27 3.57; H37 -0.11 -1.75 2.32; C38 -1.98 -0.82 1.61; H39 -1.69 0.26 1.80; Ru(s) -0.77 1.12 -1.51; Ru(s) 0.58 -1.35 -1.50; Ru(s) -2.02 -1.18 -0.58; Ru(s) 1.20 2.20 -0.14; Ru(s) 2.53 -0.25 -0.08; Ru(s) 3.77 1.98 -0.84; Ru(s) -4.57 -1.00 0.03; Ru(s) -3.35 -3.44 0.03"}, "notes_on_the_results": {"doubts": ["It has a ring that lies on the slab, and holds its Ru by only one carbon, so it's well on the way to splitting."]}, "run_times": ["a search for a fragment's poses with the learned potential PET-MAD (139 atoms): 2,611 s on 16 vCPUs (AMD EPYC).", "relaxations with a learned potential, and not DFT (139 atoms): 67 s on one shared H100.", "rev-vdW-DF2 relaxation of a slab, 7 runs (100 to 139 atoms): 60 to 2,018 s each on 16 vCPUs (AMD EPYC, Intel Xeon).", "rev-vdW-DF2 single point on a slab, with a search for lower electronic states, 3 runs (100 to 139 atoms): 54 to 1,566 s each on 16 vCPUs (AMD EPYC, Intel Xeon).", "r²SCAN+rVV10 single point on a slab, with a search for lower electronic states, 2 runs (100 to 139 atoms): 421 to 431 s each on 16 vCPUs (AMD EPYC).", "optB88-vdW single point on a slab, with a search for lower electronic states, 2 runs (100 to 139 atoms): 97 to 114 s each on 16 vCPUs (AMD EPYC).", "RPBE single point on a slab, with a search for lower electronic states, 2 runs (100 to 139 atoms): 80 to 89 s each on 16 vCPUs (AMD EPYC, Intel Xeon).", "rev-vdW-DF2 force constants of an adsorbate by finite differences in the DFT code, 7 runs (139 atoms): 1,409 to 4,854 s each on 16 vCPUs (AMD EPYC, Intel Xeon)."]}